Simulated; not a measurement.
{"material": "amorphous Hf₀.₈Al₀.₂O₁.₉ on monolayer MoTe₂", "family": "amorphous insulators on monolayer channels", "design": {"channel": "MoTe2", "host": "Hf", "guest": "Al", "share": 0.2, "nitrogen": 0}, "what": "one periodic stack of amorphous Hf₀.₈Al₀.₂O₁.₉ and monolayer MoTe₂, with two interfaces", "formula": "Al10Hf40Mo12H8O99Te24", "method": "A stack is periodic, with one perfect trigonal prismatic sheet of 12 formula units between the two faces of a film of the insulator. The film was melted and quenched alone by the learned potential PET-MAD, with every mass set to 25 u, and four hydrogens on each face, which extra anions balance (two H₂O in an oxide). Restraints kept it within 21 Å, the anions apart, and each hydrogen on an anion near its face. That potential, with D3's dispersion, laid the sheet on the film and set the stack's height. Then r²SCAN+rVV10 relaxed its atoms for up to about eight steps at Γ, and r²SCAN at one other k-point lined up the sheet and the film's middle by the potentials at their atoms. The insulator's edges are medians over 6 cells of the glass alone, which PET-MAD quenched and r²SCAN relaxed. They are from PBE0 with 1/ε∞ of exact exchange, in one snapshot of PET-MAD's zero-point and 300 K vibrations. The sheet is cut from the 2H crystal, as r²SCAN+rVV10 relaxes that. Its edges are the free sheet's in HSE06, each moved as spin–orbit coupling moves r²SCAN's. The code is our DFT code, but for the crystal, the spin–orbit shifts and the glass's ε∞, which are VASP's.", "check_against_measurements": {"summary": "This method failed its check, against 20 barriers for holes by photoemission on MoS₂ and WS₂ of one or more layers. A change of insulator was 1.31 eV off (root mean square), where 0.5 was allowed and predicting no change gives 1.28. The values were 1.0 eV off, and the worst, one each of TiO₂ and ZnO, 2.5 eV. Three changes of channel on silica were 0.95 eV off, against 0.57. Six conduction edges by internal photoemission were from 0.4 eV too low to 1.4 eV too high. These figures are from before hydrogen was tethered to the anions in the melt. The channel's gap, which the barrier for electrons subtracts, is unchecked, as are the density, the permittivity and the bonds.", "properties": {}}, "caveats": ["The barriers rest on the dipoles of the film's faces, which the potential and the assumed amount of hydrogen set, and the standard errors leave that out. The potential feels no long-range field, and nothing keeps a film unpolarised. So a stack's barriers are for the film's middle, between faces whose own can differ by 2 eV. An insulator that is grown on a sheet may meet it quite differently, and its screening of the sheet's gap isn't included.", "A stack has a gap if r²SCAN gives it over 0.3 eV at its one k-point. The others are averaged in, and the mean is unsound if they are the majority.", "By our own rule, a cell is partly crystallised if its cations' strongest Bragg peak is over half a perfect crystal's. Glassy ones have 0.15 to 0.4 of it, and some lie between.", "The hybrid's gaps of these glasses can miss those of real films by about 2 eV either way. Silica's is 9.9 eV against a measured 8.9 (Afanas'ev and Stesmans, 2000).", "The quick quench leaves defects in some films, such as molecules of water, or silicon with under four anions."], "this_stack": {"electron_barrier_ev": 1.796, "hole_barrier_ev": 3.22, "r2scan_gap_at_one_k_point_ev": 1.51}, "mean_of_all_stacks": {"electron_barrier_ev": 1.802, "hole_barrier_ev": 3.215, "percent_with_a_gap": 100.0}, "partly_crystallised": false, "strongest_bragg_peak_of_the_cations": 0.283, "closest_pair_across_without_hydrogen": {"atoms": "Te–O", "angstrom": 3.13}, "hydrogens_on_no_anion": 0, "oxygens_with_two_or_more_hydrogens": 0, "quench_ps": 13.8, "structure_from_learned_potential": {"lattice_angstrom": [[12.271, 0.0, 0.0], [-6.135, 10.627, 0.0], [0.0, 0.0, 25.041]], "sites_fractional": [["Mo", 0.1584, 0.67, 0.0702], ["Te", 0.8282, 0.3389, 0.9992], ["Te", 0.8281, 0.3389, 0.1428], ["Mo", 0.3271, 0.0062, 0.0709], ["Te", 0.9918, 0.6716, 0.9992], ["Te", 0.9945, 0.6722, 0.1428], ["Mo", 0.1611, 0.1723, 0.0714], ["Te", 0.8265, 0.8379, 0.9982], ["Te", 0.8252, 0.8398, 0.1412], ["Mo", 0.3275, 0.5059, 0.0716], ["Te", 0.9955, 0.1729, 0.9988], ["Te", 0.9931, 0.1709, 0.1423], ["Mo", 0.4952, 0.8388, 0.0701], ["Te", 0.161, 0.5039, 0.9994], ["Te", 0.1601, 0.5058, 0.1429], ["Mo", 0.4933, 0.3385, 0.072], ["Te", 0.1596, 0.005, 0.9997], ["Te", 0.1591, 0.0039, 0.1431], ["Mo", 0.6596, 0.6726, 0.0703], ["Te", 0.328, 0.3392, 1.0], ["Te", 0.3269, 0.3391, 0.1438], ["Mo", 0.8268, 0.006, 0.0696], ["Te", 0.4926, 0.6709, 0.9986], ["Te", 0.4944, 0.673, 0.1427], ["Mo", 0.6609, 0.1725, 0.0711], ["Te", 0.3266, 0.8386, 0.9989], ["Te", 0.3263, 0.8365, 0.1404], ["Mo", 0.829, 0.5057, 0.0713], ["Te", 0.4941, 0.1729, 0.9997], ["Te", 0.4937, 0.1717, 0.1436], ["Mo", 0.9923, 0.8376, 0.0711], ["Te", 0.6606, 0.5034, 0.0005], ["Te", 0.6626, 0.508, 0.1421], ["Mo", 0.9945, 0.3388, 0.0711], ["Te", 0.6604, 0.0063, 0.9982], ["Te", 0.6612, 0.0052, 0.1421], ["O", 0.6921, 0.6748, 0.7699], ["O", 0.8639, 0.5253, 0.2839], ["Hf", 0.2553, 0.4737, 0.7791], ["Al", 0.3062, 0.7998, 0.3153], ["O", 0.2092, 0.8584, 0.6163], ["O", 0.7499, 0.4632, 0.3891], ["Hf", 0.0693, 0.364, 0.514], ["Hf", 0.6088, 0.0958, 0.7279], ["Hf", 0.7284, 0.3722, 0.7878], ["Hf", 0.432, 0.2832, 0.7608], ["Hf", 0.744, 0.4296, 0.5508], ["O", 0.0026, 0.139, 0.5122], ["O", 0.5356, 0.403, 0.2633], ["Al", 0.5173, 0.9297, 0.634], ["O", 0.3653, 0.4949, 0.2858], ["O", 0.0713, 0.3945, 0.8141], ["O", 0.2227, 0.6233, 0.7895], ["O", 0.192, 0.2696, 0.3419], ["O", 0.9289, 0.4459, 0.7487], ["O", 0.5828, 0.3969, 0.8143], ["O", 0.7873, 0.9535, 0.7263], ["Hf", 0.8346, 0.1068, 0.4761], ["O", 0.2139, 0.203, 0.5477], ["Hf", 0.2942, 0.988, 0.4303], ["O", 0.3822, 0.1072, 0.6031], ["O", 0.8912, 0.3594, 0.3537], ["O", 0.4944, 0.8313, 0.4535], ["Hf", 0.5812, 0.8549, 0.524], ["Hf", 0.6833, 0.419, 0.3132], ["Hf", 0.8384, 0.3937, 0.4316], ["O", 0.3673, 0.1735, 0.2941], ["O", 0.6355, 0.3134, 0.4775], ["Hf", 0.0596, 0.6667, 0.4897], ["O", 0.7194, 0.6079, 0.3198], ["O", 0.6324, 0.7179, 0.5089], ["O", 0.7573, 0.4998, 0.7304], ["O", 0.9978, 0.1227, 0.4151], ["Hf", 0.3719, 0.3586, 0.3216], ["O", 0.3224, 0.4309, 0.6266], ["O", 0.9446, 0.3227, 0.6717], ["O", 0.5313, 0.9035, 0.756], ["O", 0.8479, 0.4421, 0.8458], ["Al", 0.3506, 0.4107, 0.4508], ["O", 0.5458, 0.4753, 0.4568], ["O", 0.1315, 0.5492, 0.5228], ["O", 0.4046, 0.2212, 0.6851], ["O", 0.9635, 0.3147, 0.4458], ["Hf", 0.4633, 0.0848, 0.325], ["O", 0.8751, 0.2423, 0.5372], ["O", 0.1292, 0.0243, 0.6254], ["Hf", 0.5601, 0.8492, 0.3833], ["Hf", 0.275, 0.0093, 0.6768], ["O", 0.3781, 0.4881, 0.3875], ["O", 0.2763, 0.0925, 0.7571], ["Hf", 0.5415, 0.5434, 0.8094], ["O", 0.2331, 0.7869, 0.5194], ["O", 0.4922, 0.3573, 0.5749], ["Hf", 0.8401, 0.7984, 0.5107], ["O", 0.9078, 0.9067, 0.5828], ["Hf", 0.8077, 0.2143, 0.6144], ["O", 0.3425, 0.2605, 0.4461], ["O", 0.3759, 0.9294, 0.268], ["O", 0.886, 0.4931, 0.5002], ["O", 0.3706, 0.4527, 0.5199], ["O", 0.0123, 0.5615, 0.4175], ["Hf", 0.0326, 0.5539, 0.8254], ["O", 0.8878, 0.0908, 0.6265], ["O", 0.8297, 0.7645, 0.6611], ["O", 0.7522, 0.0028, 0.3946], ["O", 0.4545, 0.0176, 0.6777], ["Al", 0.6033, 0.1546, 0.4997], ["O", 0.453, 0.6446, 0.7904], ["O", 0.9863, 0.9306, 0.4697], ["O", 0.3358, 0.9162, 0.3643], ["Hf", 0.1448, 0.1269, 0.4662], ["Hf", 0.6772, 0.596, 0.6905], ["Al", 0.3364, 0.3412, 0.5723], ["O", 0.3949, 0.7288, 0.3389], ["O", 0.9159, 0.7807, 0.2415], ["Hf", 0.3552, 0.7501, 0.7389], ["Al", 0.5068, 0.3091, 0.4314], ["Hf", 0.0413, 0.1058, 0.5872], ["O", 0.3507, 0.3828, 0.8018], ["O", 0.6443, 0.2342, 0.3114], ["O", 0.5508, 0.2041, 0.7667], ["O", 0.7684, 0.2047, 0.7736], ["O", 0.1544, 0.4874, 0.3507], ["Hf", 0.5623, 0.5484, 0.537], ["Hf", 0.952, 0.2986, 0.754], ["O", 0.41, 0.6709, 0.5666], ["O", 0.088, 0.888, 0.7012], ["O", 0.8249, 0.7137, 0.4347], ["Al", 0.8752, 0.6789, 0.2943], ["Hf", 0.4499, 0.6303, 0.642], ["O", 0.1317, 0.333, 0.727], ["O", 0.6606, 0.0487, 0.5129], ["Hf", 0.1557, 0.4166, 0.6536], ["O", 0.1054, 0.6246, 0.8957], ["O", 0.2504, 0.8263, 0.7257], ["Al", 0.3213, 0.5589, 0.3391], ["Hf", 0.7529, 0.1646, 0.352], ["O", 0.67, 0.0531, 0.6564], ["O", 0.514, 0.4575, 0.7236], ["O", 0.616, 0.7271, 0.3819], ["Hf", 0.6507, 0.8223, 0.7703], ["Hf", 0.5391, 0.2616, 0.6311], ["O", 0.704, 0.4627, 0.6321], ["O", 0.6939, 0.2651, 0.676], ["Hf", 0.6616, 0.5994, 0.397], ["O", 0.6003, 0.7318, 0.692], ["O", 0.4006, 0.7734, 0.658], ["Al", 0.0816, 0.7525, 0.7266], ["O", 0.6202, 0.8595, 0.6056], ["O", 0.7408, 0.5882, 0.5344], ["Hf", 0.2711, 0.7071, 0.5815], ["Hf", 0.0007, 0.8523, 0.3983], ["O", 0.1688, 0.0297, 0.3993], ["O", 0.9176, 0.9077, 0.344], ["O", 0.5817, 0.0072, 0.3367], ["Hf", 0.314, 0.9721, 0.5509], ["O", 0.9851, 0.7483, 0.5443], ["O", 0.5813, 0.5917, 0.6164], ["O", 0.1287, 0.8093, 0.4348], ["Hf", 0.019, 0.561, 0.3372], ["O", 0.5816, 0.5946, 0.8847], ["O", 0.4414, 0.0513, 0.4882], ["Hf", 0.8647, 0.4701, 0.6731], ["O", 0.1608, 0.5705, 0.6316], ["O", 0.7749, 0.9324, 0.5021], ["O", 0.2195, 0.0184, 0.4998], ["O", 0.5296, 0.3891, 0.3656], ["O", 0.8687, 0.4107, 0.5984], ["O", 0.4546, 0.1532, 0.3955], ["O", 0.9869, 0.6567, 0.6696], ["O", 0.3138, 0.563, 0.7057], ["O", 0.7265, 0.1925, 0.4291], ["O", 0.0898, 0.3057, 0.5896], ["O", 0.9122, 0.163, 0.3287], ["O", 0.1782, 0.3398, 0.4538], ["O", 0.6424, 0.2266, 0.57], ["O", 0.6964, 0.8651, 0.8448], ["O", 0.1648, 0.6796, 0.2956], ["O", 0.4422, 0.9039, 0.571], ["Hf", 0.0694, 0.3051, 0.377], ["O", 0.9857, 0.7167, 0.3455], ["O", 0.0289, 0.6897, 0.7885], ["Hf", 0.7736, 0.9004, 0.6508], ["Al", 0.8967, 0.0282, 0.3641], ["Hf", 0.009, 0.8253, 0.624], ["H", 0.3752, 0.9165, 0.2299], ["H", 0.5555, 0.4815, 0.2465], ["H", 0.9324, 0.8618, 0.2539], ["H", 0.3413, 0.1563, 0.2572], ["H", 0.6212, 0.5607, 0.9072], ["H", 0.2107, 0.0385, 0.7813], ["H", 0.1732, 0.7085, 0.9013], ["H", 0.6843, 0.8095, 0.8741]]}, "structure_after_r2scan": {"lattice_angstrom": [[12.271, 0.0, 0.0], [-6.135, 10.627, 0.0], [0.0, 0.0, 25.041]], "sites_fractional": [["Mo", 0.2433, 0.7529, 0.0708], ["Te", 0.9171, 0.4266, 0.0021], ["Te", 0.9175, 0.4262, 0.1417], ["Mo", 0.4175, 0.1004, 0.0714], ["Te", 0.082, 0.7621, 0.9997], ["Te", 0.0839, 0.7592, 0.1453], ["Mo", 0.2438, 0.2546, 0.0722], ["Te", 0.9175, 0.9278, 0.0026], ["Te", 0.9163, 0.9295, 0.1418], ["Mo", 0.4176, 0.6008, 0.0717], ["Te", 0.0841, 0.2609, 0.9985], ["Te", 0.0834, 0.261, 0.1451], ["Mo", 0.5912, 0.9274, 0.0713], ["Te", 0.2516, 0.5931, 0.9981], ["Te", 0.2504, 0.5943, 0.145], ["Mo", 0.5868, 0.4248, 0.0713], ["Te", 0.2488, 0.0928, 0.9995], ["Te", 0.2513, 0.0945, 0.1453], ["Mo", 0.7451, 0.7559, 0.0722], ["Te", 0.4148, 0.4263, 0.0023], ["Te", 0.4159, 0.4277, 0.1408], ["Mo", 0.9175, 0.1008, 0.0716], ["Te", 0.5847, 0.7609, 0.9985], ["Te", 0.5841, 0.7611, 0.1452], ["Mo", 0.7446, 0.2549, 0.0716], ["Te", 0.4175, 0.9271, 0.0017], ["Te", 0.4171, 0.926, 0.138], ["Mo", 0.9171, 0.598, 0.0721], ["Te", 0.5836, 0.2601, 0.9981], ["Te", 0.5838, 0.2602, 0.1448], ["Mo", 0.0882, 0.9273, 0.0732], ["Te", 0.7505, 0.5934, 0.9997], ["Te", 0.748, 0.5911, 0.1439], ["Mo", 0.09, 0.4273, 0.0716], ["Te", 0.7511, 0.0947, 0.9982], ["Te", 0.7506, 0.0944, 0.1447], ["O", 0.6699, 0.6541, 0.7692], ["O", 0.8441, 0.5054, 0.2834], ["Hf", 0.2327, 0.4529, 0.7794], ["Al", 0.2877, 0.781, 0.315], ["O", 0.1886, 0.8373, 0.6168], ["O", 0.7304, 0.4397, 0.3884], ["Hf", 0.0504, 0.3421, 0.5137], ["Hf", 0.5879, 0.0758, 0.728], ["Hf", 0.7066, 0.3519, 0.7877], ["Hf", 0.4101, 0.2634, 0.7608], ["Hf", 0.7229, 0.409, 0.5504], ["O", 0.9819, 0.1197, 0.5117], ["O", 0.5171, 0.3831, 0.263], ["Al", 0.4953, 0.9103, 0.634], ["O", 0.3466, 0.4747, 0.2864], ["O", 0.0476, 0.3727, 0.8139], ["O", 0.1998, 0.6016, 0.7886], ["O", 0.1721, 0.2506, 0.3421], ["O", 0.9064, 0.4232, 0.7483], ["O", 0.5609, 0.3773, 0.8131], ["O", 0.7662, 0.9332, 0.7254], ["Hf", 0.8142, 0.0871, 0.4745], ["O", 0.1926, 0.1836, 0.5476], ["Hf", 0.2737, 0.9685, 0.4302], ["O", 0.3609, 0.0871, 0.6033], ["O", 0.876, 0.3392, 0.3529], ["O", 0.4748, 0.8094, 0.4531], ["Hf", 0.561, 0.8366, 0.5237], ["Hf", 0.6637, 0.3989, 0.3115], ["Hf", 0.8207, 0.3732, 0.4309], ["O", 0.3448, 0.1526, 0.2949], ["O", 0.6141, 0.2892, 0.4779], ["Hf", 0.0392, 0.6452, 0.4892], ["O", 0.7007, 0.5879, 0.32], ["O", 0.6131, 0.6997, 0.5094], ["O", 0.737, 0.4804, 0.7304], ["O", 0.9752, 0.1027, 0.4146], ["Hf", 0.3521, 0.3379, 0.3215], ["O", 0.3008, 0.4101, 0.6259], ["O", 0.9231, 0.301, 0.6714], ["O", 0.51, 0.8827, 0.7554], ["O", 0.8251, 0.4206, 0.8454], ["Al", 0.3313, 0.3901, 0.4505], ["O", 0.528, 0.4544, 0.4569], ["O", 0.1104, 0.5272, 0.5226], ["O", 0.3834, 0.2014, 0.6851], ["O", 0.9466, 0.2964, 0.4456], ["Hf", 0.4429, 0.0646, 0.3248], ["O", 0.8545, 0.2226, 0.5363], ["O", 0.1075, 0.0027, 0.625], ["Hf", 0.5409, 0.8286, 0.3828], ["Hf", 0.254, 0.9888, 0.6776], ["O", 0.3602, 0.4693, 0.388], ["O", 0.2559, 0.0719, 0.7575], ["Hf", 0.5207, 0.5241, 0.8097], ["O", 0.211, 0.7663, 0.5198], ["O", 0.4731, 0.3371, 0.5747], ["Hf", 0.8201, 0.7794, 0.5104], ["O", 0.8863, 0.8857, 0.5825], ["Hf", 0.7878, 0.1944, 0.6137], ["O", 0.324, 0.2405, 0.4456], ["O", 0.3554, 0.9106, 0.2684], ["O", 0.8645, 0.4732, 0.4996], ["O", 0.351, 0.4323, 0.5195], ["O", 0.9932, 0.5414, 0.4171], ["Hf", 0.0101, 0.5313, 0.8257], ["O", 0.865, 0.0695, 0.6252], ["O", 0.8078, 0.7438, 0.661], ["O", 0.7319, 0.9815, 0.3936], ["O", 0.4339, 0.9985, 0.6775], ["Al", 0.5776, 0.1321, 0.5024], ["O", 0.4321, 0.6258, 0.7899], ["O", 0.9645, 0.9113, 0.4691], ["O", 0.3145, 0.8956, 0.3647], ["Hf", 0.1244, 0.1085, 0.4647], ["Hf", 0.6561, 0.5747, 0.6903], ["Al", 0.317, 0.3206, 0.5719], ["O", 0.3759, 0.7092, 0.3388], ["O", 0.8969, 0.7613, 0.2408], ["Hf", 0.3339, 0.7288, 0.739], ["Al", 0.4882, 0.2882, 0.4309], ["Hf", 0.0196, 0.0852, 0.5863], ["O", 0.3308, 0.3644, 0.8013], ["O", 0.6236, 0.2139, 0.3114], ["O", 0.5293, 0.1839, 0.7659], ["O", 0.7469, 0.1819, 0.7735], ["O", 0.1362, 0.468, 0.3509], ["Hf", 0.5425, 0.5299, 0.5368], ["Hf", 0.9297, 0.2762, 0.7538], ["O", 0.3887, 0.6507, 0.5666], ["O", 0.0672, 0.8676, 0.7014], ["O", 0.8056, 0.6919, 0.435], ["Al", 0.8559, 0.6594, 0.2936], ["Hf", 0.4282, 0.6097, 0.6417], ["O", 0.1105, 0.3139, 0.7269], ["O", 0.6394, 0.0298, 0.5115], ["Hf", 0.1348, 0.3959, 0.6536], ["O", 0.0847, 0.5993, 0.8956], ["O", 0.2299, 0.8064, 0.7257], ["Al", 0.3026, 0.5392, 0.3393], ["Hf", 0.7327, 0.1438, 0.3497], ["O", 0.6485, 0.0337, 0.6559], ["O", 0.4926, 0.4375, 0.7227], ["O", 0.5979, 0.7075, 0.3828], ["Hf", 0.6292, 0.8021, 0.7693], ["Hf", 0.5183, 0.2412, 0.6317], ["O", 0.6836, 0.4427, 0.6323], ["O", 0.6739, 0.2461, 0.6767], ["Hf", 0.6425, 0.5784, 0.3966], ["O", 0.5795, 0.712, 0.6915], ["O", 0.3802, 0.754, 0.6582], ["Al", 0.0609, 0.7322, 0.7268], ["O", 0.5984, 0.8396, 0.6054], ["O", 0.7201, 0.5679, 0.535], ["Hf", 0.2503, 0.6878, 0.5817], ["Hf", 0.9796, 0.8311, 0.3982], ["O", 0.1481, 0.0096, 0.3991], ["O", 0.898, 0.887, 0.3441], ["O", 0.5603, 0.9861, 0.3369], ["Hf", 0.2886, 0.9516, 0.5513], ["O", 0.9651, 0.7285, 0.5443], ["O", 0.5594, 0.5711, 0.6162], ["O", 0.1075, 0.7892, 0.4351], ["Hf", 0.9994, 0.5411, 0.3367], ["O", 0.5636, 0.5758, 0.8842], ["O", 0.4175, 0.029, 0.4891], ["Hf", 0.8436, 0.4492, 0.6732], ["O", 0.1412, 0.5502, 0.6318], ["O", 0.7545, 0.9142, 0.5022], ["O", 0.1974, 0.9995, 0.4994], ["O", 0.511, 0.3685, 0.3651], ["O", 0.8471, 0.3903, 0.5982], ["O", 0.4351, 0.1325, 0.3959], ["O", 0.966, 0.6368, 0.6696], ["O", 0.2924, 0.542, 0.7056], ["O", 0.7114, 0.1738, 0.4263], ["O", 0.0673, 0.2842, 0.59], ["O", 0.8926, 0.1418, 0.3271], ["O", 0.1588, 0.3164, 0.4533], ["O", 0.6213, 0.2047, 0.5708], ["O", 0.6776, 0.846, 0.8432], ["O", 0.1453, 0.6607, 0.2962], ["O", 0.4208, 0.8851, 0.5711], ["Hf", 0.0469, 0.2851, 0.3755], ["O", 0.9642, 0.6952, 0.3456], ["O", 0.0074, 0.6668, 0.7882], ["Hf", 0.7517, 0.8794, 0.65], ["Al", 0.8765, 0.0077, 0.3629], ["Hf", 0.9878, 0.8042, 0.6242], ["H", 0.3702, 0.9061, 0.2304], ["H", 0.5327, 0.4568, 0.243], ["H", 0.9109, 0.8424, 0.252], ["H", 0.3025, 0.1228, 0.2609], ["H", 0.6118, 0.5543, 0.9078], ["H", 0.1905, 0.0183, 0.782], ["H", 0.1457, 0.6853, 0.9032], ["H", 0.665, 0.7979, 0.8752]]}, "definitions": "The barrier for holes is the channel's valence edge less the insulator's, and that for electrons is the insulator's conduction edge less the channel's. By our own rule, the glass's valence edge passes over one filled level for every 20 anions, which in oxides usually puts it 0.2 to 0.7 eV under the highest, and with nitrogen can put it further. Its conduction edge passes over up to as many empty levels that are spread over fewer than ten atoms.", "run_times": ["r²SCAN and HSE06 on the channel in our DFT code, 2 runs (3 to 12 atoms): 17 to 235 s each on 16 vCPUs (AMD EPYC, Intel Xeon).", "melt, quench and vibrations of the glass with PET-MAD, 6 runs (116 atoms): 1,861 to 2,797 s each on 4 vCPUs (AMD EPYC).", "r²SCAN relaxation of the glass in our DFT code, 6 runs (116 atoms): 190 to 754 s each on 16 vCPUs (AMD EPYC, Intel Xeon).", "levels of the glass in our DFT code, once with HSE06 and twice with dielectric-dependent PBE0, 6 runs (116 atoms): 586 to 992 s each on 16 vCPUs (AMD EPYC, Intel Xeon).", "melt and quench of the film with PET-MAD, 16 runs (157 atoms): 2,080 to 4,168 s each on 4 vCPUs (AMD EPYC).", "relaxation of the sheet on the film with PET-MAD and D3, 16 runs (193 atoms): 593 to 836 s each on 4 vCPUs (AMD EPYC).", "r²SCAN+rVV10 relaxation of the stack in our DFT code, 16 runs (193 atoms): 154 to 281 s each on 16 vCPUs (AMD EPYC, Intel Xeon)."]}